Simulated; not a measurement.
{"formula": "LaScSi4", "space_group": "Pbam", "property": "relaxed structure and formation energy", "method": {"name": "r²SCAN", "program": "dft", "known_error": "On alloys and other crystals with few anions or none in our tests, it missed measured formation enthalpies by 0.05 eV per atom and volumes by 1.5% on average. Its competing phases and elements may have used any of our builds. Put on one zero, their energies agreed within 0.13 meV per atom in nine of ten, but about one magnetic run in fifty ended in another state."}, "notes": ["A learned potential took the relaxation's first steps, and DFT finished it. No distortion of lower symmetry was looked for, except any that an order of spins or orbitals brings, so the crystal may be unstable against one.", "The hull is built from a list of measured and predicted phases of these elements, in the same method. Most of those were relaxed by a learned potential and then loosely by DFT, which in a few left the potential's cell as it was.", "In our tests the cohesive energies of 22 transition metals missed by 0.4 eV per atom on average, and a compound carries its elements' errors in proportion.", "The states at the Fermi level are averaged over about 0.1 eV.", "A label such as Si1 counts that element's sites, in the structure's order.", "The formation energy is relative to double hcp La, hcp Sc (ferromagnetic in r²SCAN, unlike the real metal; the moments lower that metal by about 40 meV per Sc atom) and diamond Si.", "Our list of phases has no other structure of this formula, so none was compared."], "values": {"formation_energy_eV_per_atom": -0.555, "energy_above_hull_meV_per_atom": 87, "cohesive_energy_eV_per_atom": 4.99, "band_gap_eV": 0.0, "states_at_fermi_level_per_eV_per_atom": 0.34, "unenhanced_sommerfeld_coefficient_mJ_per_K2_per_mol_of_atoms": 0.79, "density_g_per_cm3": 4.19, "volume_Å3_per_atom": 19.54, "magnetic_order": "none", "dimensions_of_bonding": 3, "is_polar": false, "nearest_neighbours_Å": {"Si–Si": 2.29, "Sc–Si": 2.82, "La–Si": 3.2}, "neighbours": {"La": "14 Si at 3.20 to 3.62 Å, 4 Sc at 3.93 to 4.11 Å and 2 La at 4.00 Å", "Sc": "10 Si at 2.82 to 2.88 Å and 1 Sc at 3.33 Å", "Si1": "3 Si (1 at 2.29, 1 at 2.35 and 1 at 2.36 Å), 2 Sc at 2.82 Å and 4 La (2 at 3.30 and 2 at 3.42 Å)", "Si2": "3 Si (1 at 2.36, 1 at 2.37 and 1 at 2.38 Å), 2 Sc at 2.83 Å and 4 La (2 at 3.20 and 2 at 3.62 Å)", "Si3": "3 Si (1 at 2.36, 1 at 2.38 and 1 at 2.41 Å), 4 Sc (2 at 2.85 and 2 at 2.88 Å) and 2 La at 3.21 Å", "Si4": "3 Si (1 at 2.29, 1 at 2.35 and 1 at 2.37 Å), 2 Sc at 2.82 Å and 4 La (2 at 3.31 and 2 at 3.37 Å)"}, "lowest_mixture_of_other_formulas": [{"formula": "LaSi2", "space_group": "I4_1/amd", "share_of_atoms": 0.5, "formation_energy_eV_per_atom": -0.705, "structure_is_from": "the Materials Project"}, {"formula": "ScSi", "space_group": "Cmcm", "share_of_atoms": 0.333, "formation_energy_eV_per_atom": -0.87, "structure_is_from": "the Materials Project"}, {"formula": "Si", "share_of_atoms": 0.167}], "energy_above_that_mixture_meV_per_atom": 87}, "structure": {"cell": {"a": 7.7, "b": 15.23, "c": 4}, "sites": [["La", "4g", 0.124, 0.1523, 0], ["Sc", "4g", 0.1301, 0.4125, 0], ["Si", "4h", 0.0245, 0.6926, 0.5], ["Si", "4h", 0.1234, 0.9543, 0.5], ["Si", "4h", 0.1268, 0.5462, 0.5], ["Si", "4h", 0.2191, 0.8061, 0.5]], "relaxed_in": "r²SCAN", "before_relaxation": {"source": "a calculated one from the Alexandria database", "space_group": "Pbam", "cell": {"a": 7.495, "b": 15.775, "c": 3.993}, "sites": [["La", "4g", 0.126, 0.1605, 0], ["Sc", "4g", 0.1318, 0.4134, 0], ["Si", "4h", 0.0279, 0.6881, 0.5], ["Si", "4h", 0.1159, 0.9498, 0.5], ["Si", "4h", 0.1329, 0.5442, 0.5], ["Si", "4h", 0.2134, 0.8057, 0.5]]}}, "notes_on_the_results": {"notes": ["No lower state came from starting with parallel spins."]}, "run_times": {"relaxation_and_ground_state": ["The learned potential PET-MAD, first guess at the structure, which DFT may not use (24 atoms): 12 s on 4 vCPUs (AMD EPYC).", "r²SCAN single point, 2 runs (24 atoms): 17 s (80 k-points, light settings) and 20 s (24 k-points, spin-polarised) on 4 vCPUs (AMD EPYC).", "r²SCAN single point, 3 runs (24 atoms): from 11 s to 27 s (both of those: 80 k-points, spin-polarised, light settings) on 16 vCPUs, summing to 60 s.", "r²SCAN relaxation, 2 runs (24 atoms): 33 s (216 k-points, 5 steps) and 48 s (100 k-points, 7 steps) on 16 vCPUs.", "r²SCAN single point with band energies (24 atoms, 96 k-points, bands at 112 k-points): 34 s on 16 vCPUs (AMD EPYC).", "Together these used 50 vCPU-minutes."]}}